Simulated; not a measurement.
{"material": "amorphous As₃₀Ge₂₀Te₅₀", "nominal_atomic_percent": {"As": 30.0, "Ge": 20.0, "Te": 50.0}, "how_its_cells_were_made": "A learned potential (a NEP) cooled 6 melts of about 100 atoms (starting temperature 1200 K) at 0.7 K/ps, under 0.3 GPa, and another, PET-MAD, annealed them. VASP, in r²SCAN+rVV10 without spin, then relaxed each glass's atoms and volume at 0 K. The melts were cooled under a load, which was chosen to bring six trial glasses near their measured densities. So fast a quench leaves more disorder than a real glass has, and the composition may really crystallise or unmix.", "cell": "Number 4 of 6. One cell's values scatter about the glass's.", "atoms_in_the_cell": {"As": 30, "Ge": 20, "Te": 50}, "structure": {"method": "A learned potential's quench, last relaxed in r²SCAN+rVV10 by our DFT code.", "cubic_cell_side_angstrom": 14.695, "positions_angstrom": {"As": [[10.61, 5.46, 11.92], [2.22, 7.91, 2.91], [10.52, 1.58, 4.37], [11.88, 14.52, 0.21], [3.73, 4.52, 2.22], [2.32, 12.51, 4.27], [7.0, 5.89, 12.74], [4.13, 6.83, 8.61], [9.19, 14.44, 3.34], [10.42, 12.3, 7.23], [10.2, 11.63, 1.2], [11.15, 12.82, 3.23], [6.64, 14.59, 9.05], [7.85, 10.66, 4.47], [7.39, 11.8, 0.98], [4.86, 7.54, 0.24], [11.95, 14.11, 6.55], [1.15, 12.09, 2.06], [8.31, 7.02, 8.99], [2.74, 6.43, 0.98], [7.76, 4.33, 10.94], [6.11, 10.01, 8.16], [12.13, 1.87, 2.5], [1.91, 1.6, 6.89], [4.19, 0.97, 6.11], [6.16, 5.11, 2.05], [9.24, 6.24, 13.8], [8.46, 9.28, 7.89], [3.51, 13.84, 0.72], [1.62, 1.85, 2.96]], "Ge": [[9.41, 8.72, 13.72], [10.19, 11.34, 4.98], [6.58, 11.79, 6.4], [1.77, 9.77, 1.3], [1.46, 10.86, 8.98], [12.9, 4.07, 3.29], [5.45, 3.8, 10.32], [1.51, 3.18, 5.05], [13.82, 10.68, 5.77], [9.45, 0.39, 0.98], [3.2, 0.2, 3.98], [4.9, 11.88, 1.16], [0.12, 7.06, 10.11], [13.77, 13.29, 11.66], [8.65, 0.93, 10.08], [0.43, 10.07, 12.27], [14.46, 14.28, 0.69], [9.29, 3.47, 3.31], [10.38, 7.32, 10.32], [11.58, 0.64, 8.68]], "Te": [[4.24, 0.18, 12.98], [6.98, 12.54, 10.64], [9.93, 5.85, 7.11], [9.77, 2.5, 8.3], [8.31, 13.81, 6.85], [11.97, 12.08, 13.97], [13.64, 10.79, 10.17], [8.44, 8.25, 5.46], [4.41, 11.11, 3.64], [2.1, 3.37, 8.9], [1.54, 5.96, 7.93], [0.24, 5.19, 12.02], [11.62, 9.23, 5.57], [13.78, 3.91, 5.72], [4.25, 13.16, 7.02], [4.8, 8.31, 6.58], [13.81, 10.82, 3.16], [12.51, 1.4, 12.91], [10.64, 9.59, 11.58], [14.18, 12.87, 7.16], [6.63, 8.01, 11.26], [1.09, 9.3, 6.73], [0.58, 0.1, 10.02], [3.13, 5.22, 4.75], [4.58, 1.34, 10.19], [1.39, 12.44, 12.87], [8.19, 2.17, 12.33], [14.58, 4.85, 1.51], [7.52, 14.05, 14.29], [12.72, 6.47, 13.06], [10.52, 9.05, 1.4], [5.46, 4.72, 7.89], [6.92, 4.0, 4.29], [3.81, 9.89, 14.29], [2.23, 8.79, 10.79], [14.16, 0.4, 3.47], [7.17, 10.1, 13.55], [10.52, 13.86, 10.59], [12.25, 6.75, 8.52], [3.62, 4.82, 11.9], [5.17, 0.45, 2.29], [10.81, 5.61, 3.43], [14.34, 7.35, 2.88], [14.48, 8.83, 14.51], [9.39, 3.0, 0.74], [6.09, 7.74, 2.55], [4.27, 3.23, 14.06], [0.16, 2.11, 14.32], [4.31, 12.42, 11.45], [13.51, 2.14, 9.45]]}}, "density": {"method": "The volume that VASP's r²SCAN+rVV10 gave after the learned potential's quench.", "known_error": "It was about 4% under the measured density in 32 chalcogenide glasses and films.", "g_per_cm3": 5.27}, "thermal_conductivity": {"method": "Calculated by the harmonic theory of Allen and Feldman, in r²SCAN+rVV10 without spin, by our plane-wave PAW DFT code. That relaxed the cell's atoms again at its volume, to 0.003 eV/Å, and found its force constants by perturbation theory, at 300 eV and Γ. They were interpolated to 4×4×4 wavevectors, with the long-ranged forces of the Born charges. A mode's diffusivity sums its couplings to the others by the heat flux, and we gave that sum's delta function a Gaussian's standard deviation of 0.33 meV, which is four spacings of the lower half of the modes. The modes have Bose–Einstein statistics, and the structure is frozen at every temperature. Anharmonicity, the long free paths of sound waves, any electrons' heat and a film's interfaces are left out.", "known_error": "It usually reads low, and it failed its check on changes. For about 35 chalcogenide glasses and films at room temperature, it gave a median of about 0.75 of the measured value, and 0.6 to 1.15 for eight in ten. Most bulk selenides read about 0.7, as did Ge₂Sb₂Te₅, the best-measured film, while one laboratory's films and two Te-rich glasses mostly read high. It followed the changes among bulk Ge–Ga–Se glasses, but among like tellurides it did worse than assuming none. Other temperatures are unchecked, and many such glasses soften or crystallise below 600 K.", "at_300_k_w_per_m_k": 0.139, "along_x_y_and_z_at_300_k_w_per_m_k": [0.154, 0.145, 0.12], "by_temperature_w_per_m_k": {"100 K": 0.129, "150 K": 0.135, "200 K": 0.138, "250 K": 0.139, "300 K": 0.139, "400 K": 0.14, "500 K": 0.14, "600 K": 0.141}}, "dielectric_response": {"method": "Perturbation theory in r²SCAN+rVV10 by our DFT code, on one shifted k-point, with the ions' part from the harmonic modes at Γ. One soft mode can dominate that part in a cell.", "known_error": "These weren't checked against measurements, and defect levels in a quenched cell's gap can inflate them. In 99 chalcogenide cells the electronic constant was a median 6% above that of a method in VASP, and the static one 9%. In this cell, the program warned that the k-points may be too few for this response.", "electronic_dielectric_constant": 15.9, "static_dielectric_constant": 25.5, "mean_born_charges_e": {"As": 0.32, "Ge": 1.96, "Te": -0.97}}, "run_times": ["r²SCAN+rVV10 relaxation, perturbation theory with a field and Allen–Feldman sums in our DFT code (100 atoms): 1,122 s on 16 vCPUs (AMD EPYC)."]}